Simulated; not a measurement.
{"formula": "Y2RhGa3", "space_group": "P6_3/mmc", "property": "relaxed structure and formation energy", "method": {"name": "r²SCAN", "program": "dft", "known_error": "On alloys and other crystals with few anions or none in our tests, it missed measured formation enthalpies by 0.05 eV per atom and volumes by 1.5% on average. Its competing phases and elements may have used any of our builds. Put on one zero, their energies agreed within 0.13 meV per atom in nine of ten, but about one magnetic run in fifty ended in another state."}, "notes": ["A learned potential took the relaxation's first steps, and DFT finished it. No distortion of lower symmetry was looked for, except any that an order of spins or orbitals brings, so the crystal may be unstable against one.", "The hull is built from a list of measured and predicted phases of these elements, in the same method. Most of those were relaxed by a learned potential and then loosely by DFT, which in a few left the potential's cell as it was.", "In our tests the cohesive energies of 22 transition metals missed by 0.4 eV per atom on average, and a compound carries its elements' errors in proportion.", "The states at the Fermi level are averaged over about 0.1 eV.", "The formation energy is relative to hcp Y (ferromagnetic in r²SCAN, unlike the real metal; the moments lower that metal by about 40 meV per Y atom), fcc Rh and α-Ga."], "caution": "Some of these results are doubtful; see the notes after them.", "structure": {"cell": {"a": 5.49, "c": 8.584}, "sites": [["Y", "4f", "1/3", "2/3", 0.0526], ["Rh", "2a", 0, 0, 0], ["Ga", "6h", 0.8354, 0.6708, 0.25]], "relaxed_in": "r²SCAN", "before_relaxation": {"source": "a calculated one from the Alexandria database", "space_group": "P6_3/mmc", "cell": {"a": 5.532, "c": 8.633}, "sites": [["Y", "4f", "1/3", "2/3", 0.0521], ["Rh", "2a", 0, 0, 0], ["Ga", "6h", 0.8352, 0.6704, 0.25]]}}, "values": {"formation_energy_eV_per_atom": -0.801, "energy_above_hull_meV_per_atom": 65, "cohesive_energy_eV_per_atom": 4.5, "band_gap_eV": 0.0, "states_at_fermi_level_per_eV_per_atom": 0.47, "unenhanced_sommerfeld_coefficient_mJ_per_K2_per_mol_of_atoms": 1.1, "density_g_per_cm3": 7.26, "volume_Å3_per_atom": 18.67, "magnetic_order": "ferromagnetic", "kind_of_order_is_decided_in_this_method": true, "net_moment_μB_per_formula_unit": 0.37, "dimensions_of_bonding": 3, "is_polar": false, "nearest_neighbours_Å": {"Rh–Ga": 2.66, "Y–Ga": 3.05}, "neighbours": {"Y": "9 Ga (3 at 3.05 and 6 at 3.23 Å), 3 Rh at 3.20 Å and 4 Y (3 at 3.30 and 1 at 3.39 Å)", "Rh": "6 Ga at 2.66 Å and 6 Y at 3.20 Å [icosahedron]", "Ga": "2 Rh at 2.66 Å, 4 Ga (2 at 2.71 and 2 at 2.78 Å) and 6 Y (2 at 3.05 and 4 at 3.23 Å) [icosahedron]"}, "lowest_mixture_of_other_formulas": [{"formula": "Y3RhGa5", "space_group": "P-62m", "share_of_atoms": 0.75, "formation_energy_eV_per_atom": -0.841, "structure_is_by_analogy": true}, {"formula": "YRhGa", "space_group": "Pnma", "share_of_atoms": 0.25, "formation_energy_eV_per_atom": -0.943, "structure_is_from": "the Materials Project"}], "energy_above_that_mixture_meV_per_atom": 65}, "notes_on_the_results": {"notes": ["Another structure of this formula, one from Alexandria in space group Cm, lies 28 meV per atom below the crystal. That structure has a formation energy of −0.829 eV per atom and 19.7 Å³ per atom, and is listed with 6 atoms in its primitive cell. On its own mesh of k-points, that structure's gap is zero in r²SCAN.", "DFT often gives a metal weak moments that the real one lacks, so this one's may not be real."]}, "run_times": {"relaxation_and_ground_state": ["The learned potential PET-MAD, first guess at the structure, which DFT may not use (12 atoms): 12 s on 4 vCPUs (AMD EPYC).", "r²SCAN single point, 9 runs (12 atoms): from 14 s (196 k-points, light settings) to 2.0 min (196 k-points, spin-polarised, light settings) on 4 vCPUs (Intel Xeon), summing to 7.8 min.", "r²SCAN single point, 3 runs (spin-polarised): from 34 s (12 atoms, 486 k-points) to 2.1 min (24 atoms, 96 k-points, light settings) on 16 vCPUs (Intel Xeon), summing to 4.7 min.", "r²SCAN relaxation (12 atoms, 245 k-points, spin-polarised, 6 steps): 45 s on 16 vCPUs (Intel Xeon).", "r²SCAN single point with band energies (12 atoms, 486 k-points, bands at 95 k-points, spin-polarised): 33 s on 16 vCPUs (Intel Xeon).", "Together these used 2.1 vCPU-hours."]}}